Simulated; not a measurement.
{"formula": "ZrAg2Zn3", "space_group": "P4/mmm", "property": "plasma frequency and Fermi velocity", "method": {"name": "r²SCAN", "program": "The DFT code and BoltzTraP2 26.3.1", "known_error": "In our tests on 28 metals, its plasma frequencies missed the measured ones by 13% in the median and were mostly too high, most of all in the magnets Fe and FeSn, at 1.7 and 2.6 times the measured."}, "notes": ["BoltzTraP2 interpolated the bands from 480 irreducible k-points. The sums over the Fermi surface are at 300 K, without spin–orbit coupling. The plasma frequency is Drude's, unscreened. All electrons are taken to have one mean free path λ, which isn't calculated. Correlations that make electrons heavier are left out."], "values": {"plasma_frequency_eV": 5.63, "rms_fermi_velocity_1e5_m_per_s": 7.22, "resistivity_times_mean_free_path_1e-16_ohm_m2": 11.8, "lowest_plasma_frequency_eV": 4.3, "highest_plasma_frequency_eV": 6.19, "resistivity_times_mean_free_path_along_best_axis_1e-16_ohm_m2": 9.56, "resistivity_times_mean_free_path_along_worst_axis_1e-16_ohm_m2": 22.6}, "structure": {"cell": {"a": 3.075, "c": 10.437}, "sites": [["Zr", "1a", 0, 0, 0], ["Ag", "2g", 0, 0, 0.3415], ["Zn", "1d", 0.5, 0.5, 0.5], ["Zn", "2h", 0.5, 0.5, 0.1851]], "relaxed_in": "r²SCAN", "starting_structure": "a calculated one from the Alexandria database"}, "ground_state": {"method": "r²SCAN", "program": "dft", "energy_above_hull_meV_per_atom": 79, "magnetic_order": "none"}, "notes_on_the_results": {"notes": ["The plasma frequency is 6.19 eV in the ab plane and 4.30 along c, with a root mean square of 5.63. On their own k-mesh, these sums have 0.38 states per eV and atom at the Fermi level.", "The resistivity times λ is 9.56 × 10⁻¹⁶ Ω m² in the ab plane and 22.6 along c, with a harmonic mean of 11.8."]}, "run_times": {"this_property": ["r²SCAN single point with band energies, 4 runs (6 atoms, 486 k-points): from 12 s (bands at 84 k-points) to 27 s (bands at 320 k-points) on 4 vCPUs, summing to 81 s.", "r²SCAN single point with band energies (6 atoms, 486 k-points, bands at 480 k-points): 12 s on 16 vCPUs (AMD EPYC).", "BoltzTraP2, band interpolation and Boltzmann transport, 3 runs (6 atoms, 5 bands): from 10 s (84 irreducible k-points) to 17 s (480 irreducible k-points) on 4 vCPUs (AMD EPYC), summing to 37 s.", "Together these used 11 vCPU-minutes."]}}